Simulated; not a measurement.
{"formula": "C6H9AsO6", "space_group": "R3c", "property": "effective masses", "method": {"name": "r²SCAN+rVV10 without spin–orbit coupling or phonons, as the bare bands' conductivity masses, averaged over each edge's carriers at 300 K", "program": "The DFT code and BoltzTraP2 26.3.1"}, "notes": ["A carrier's mass is the harmonic mean over directions.", "The distance to the next band is the least at one k-point, among the states within 0.1 eV of the edge.", "A density-of-states mass gives the effective density of states at 300 K, and can lie under the conductivity mass where a band isn't parabolic.", "Coordinates of k are in the reciprocal axes of the conventional cell.", "The remaining notes are on the crystal's structure and ground state.", "In a crystal of molecules, the gap in r²SCAN+rVV10 was typically 35 to 45% narrower than by G₀W₀ in our tests."], "values": {"electron_mass_mₑ": 14, "electron_masses_by_direction_mₑ": {"in the ab plane": 13, "along c": 16}, "electron_density_of_states_mass_mₑ": 14, "effective_density_of_conduction_states_at_300_K_per_cm3": 1.3e+21, "conduction_bottom_at": "zone-boundary point k = (0.5, 0.5, 0)", "distance_to_the_next_conduction_band_eV": 0.0, "hole_mass_mₑ": 9.1, "hole_masses_by_direction_mₑ": {"in the ab plane": 8.1, "along c": 12}, "hole_density_of_states_mass_mₑ": 6.8, "effective_density_of_valence_states_at_300_K_per_cm3": 4.5e+20, "valence_top_at": "Γ", "distance_to_the_next_valence_band_eV": 0.0}, "structure": {"cell": {"a": 12.818, "c": 9.26}, "sites": [["C", "18b", -0.0016, 0.4506, 0], ["C", "18b", 0.1047, 0.2263, 0.4089], ["H", "18b", 0.0082, 0.4687, 0.884], ["H", "18b", -0.006, 0.3639, 0.0153], ["H", "18b", 0.1975, 0.415, 0.3745], ["As", "6a", 0, 0, 0.4827], ["O", "18b", 0.0104, 0.1226, 0.3658], ["O", "18b", 0.0549, 0.2254, 0.0042]], "relaxed_in": "r²SCAN+rVV10", "starting_structure": "a measured one from the Crystallography Open Database"}, "ground_state": {"method": "r²SCAN+rVV10", "program": "dft", "energy_above_hull_meV_per_atom": 145, "magnetic_order": "none"}, "notes_on_the_results": {"notes": ["The remaining notes are on the crystal's structure and ground state.", "Its volume ends 9% smaller than in the measured structure from which it began. The calculation leaves out thermal and zero-point expansion."], "on_the_method": {"known_error": "We have no test on crystals of molecules or on bands as narrow as its electrons' and holes', whose masses depend strongly on the functional, and whose real carriers often hop as small polarons."}}, "run_times": {"this_property": ["r²SCAN+rVV10 single point with band energies, 5 runs (44 atoms, 3×3×3 k-mesh): from 12 s (bands at 19 k-points) to 63 s (bands at 320 k-points) on 16 vCPUs (AMD EPYC), summing to 2.9 min.", "BoltzTraP2, band interpolation and Boltzmann transport (44 atoms, 11 bands, 158 irreducible k-points): 6 s on 4 vCPUs (AMD EPYC).", "Together these used 47 vCPU-minutes."]}}